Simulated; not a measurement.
{"formula": "Cs2TcCl4F2", "space_group": "C2/m", "property": "effective masses", "method": {"name": "r²SCAN+rVV10 without spin–orbit coupling or phonons, as the bare bands' conductivity masses, averaged over each edge's carriers at 300 K", "program": "The DFT code and BoltzTraP2 26.3.1"}, "notes": ["A carrier's mass is the harmonic mean over directions.", "The distance to the next band is the least at one k-point, among the states within 0.1 eV of the edge.", "The masses are averaged over magnetic domains.", "The moments are held in their order, which a real crystal may have lost at 300 K. Another order, even of nearly the same energy, can halve or double a heavy mass.", "Values are capped at 50 mₑ. A heavier mass is only rough, and the interpolation's noise can make it far too light.", "The remaining notes are on the crystal's structure and ground state.", "Without a U, the gap in r²SCAN+rVV10 of a compound with moments on an open d shell can be several times too narrow.", "r²SCAN+rVV10 can choose the wrong magnetic order, or give one to a crystal that really has none."], "caution": "Some of these results are doubtful; see the notes after them.", "structure": {"cell": {"a": 11.749, "b": 6.954, "c": 5.814, "beta": 101.04}, "sites": [["Cs", "4i", 0.3282, 0, 0.6677], ["Tc", "2a", 0, 0, 0], ["Cl", "8j", 0.0898, 0.2409, 0.8094], ["F", "4i", 0.1337, 0, 0.2543]], "relaxed_in": "r²SCAN+rVV10", "starting_structure": "a calculated one from the Alexandria database"}, "values": {"electron_mass_mₑ": "over 50", "electron_masses_by_direction_mₑ": {"at 2° from a": "over 50", "along b": "over 50", "at 2° from the normal to the ab plane": "over 50"}, "electron_density_of_states_mass_mₑ": 19, "effective_density_of_conduction_states_at_300_K_per_cm3": 2.1e+21, "distance_to_the_next_conduction_band_of_its_spin_eV": 0.46, "hole_mass_mₑ": 9.6, "hole_masses_by_direction_mₑ": {"along a": 4.4, "along b": 12, "normal to the ab plane": "over 50"}, "hole_density_of_states_mass_mₑ": 11, "effective_density_of_valence_states_at_300_K_per_cm3": 9.7e+20, "distance_to_the_next_valence_band_of_its_spin_eV": 0.01}, "ground_state": {"method": "r²SCAN+rVV10", "program": "dft", "energy_above_hull_meV_per_atom": 46, "magnetic_order": "antiferromagnetic"}, "notes_on_the_results": {"notes": ["Electrons: 67 mₑ at 2° from a, 98 along b and 1100 at 2° from the normal to the ab plane, with a harmonic mean of 110. Their density-of-states mass, with all bands and valleys, is 19.3 mₑ. At the edge's own wavevector, the next band of its spin lies 0.54 eV higher. Among the states within 0.1 eV of the edge, that vertical distance falls to about 0.46 eV.", "Holes: 4.43 mₑ along a, 12.2 along b and 190 normal to the ab plane, with a harmonic mean of 9.59. Their density-of-states mass, with all bands and valleys, is 11.4 mₑ. At the edge's own wavevector, the next band of its spin lies 0.09 eV lower. Among the states within 0.1 eV of the edge, that vertical distance falls to about 0.01 eV.", "The magnetic cell is twice as large as the crystal's primitive cell. That folds the bands, so the next band can be the same one, brought from another wavevector.", "A check of the slopes at some points suggests that the interpolation makes the holes about 10% too heavy."], "on_the_method": {"known_error": "We have no test on magnets or on bands as narrow as its electrons' and holes', whose masses depend strongly on the functional, and whose real carriers often hop as small polarons."}}, "run_times": {"this_property": ["r²SCAN+rVV10 single point with band energies, 4 runs (18 atoms, 96 k-points, spin-polarised): from 61 s (bands at 62 k-points) to 2.0 min (bands at 320 k-points) on 16 vCPUs (Intel Xeon), summing to 6.6 min.", "BoltzTraP2, band interpolation and Boltzmann transport (18 atoms, 10 bands, 322 irreducible k-points): 3 s on 4 vCPUs (Intel Xeon).", "Together these used 1.8 vCPU-hours."]}}